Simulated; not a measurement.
{"what": "The passage of one Sr atom through monolayer 1T-SnS₂ with two S vacancies, one in each face and as close as they can be.", "series": ["Metals through monolayer 1T-SnS₂ with two S vacancies, one in each face and as close as they can be (the metal changes)", "Sr through openings in monolayer 1T-SnS₂ (the opening changes)", "Sr through sheets with two chalcogen vacancies, one in each face and as close as they can be (the sheet changes)"], "method": "Plane-wave PAW DFT in our DFT code, with a smooth cutoff about 330 eV, Gaussian smearing of 0.01 eV, a dipole correction and a search for lower electronic states at each minimum and top. Structures, and every value that names no other method, are from r²SCAN+rVV10 on Γ alone, at its own lattice constant. The values of HSE06+rVV10, rev-vdW-DF2, RPBE are single points at those structures, and not their own minima or saddles. HSE06's rVV10 has our DFT code's own fitted damping. RPBE has no dispersion. Each value under energies includes the change that r²SCAN+rVV10 gave on a Γ-centred 3×3 k-mesh. The periodic cell is neutral, with one guest, and the sheet free-standing, with no substrate, metal film or field. Energies are static, with no zero-point or thermal terms, and with collinear spin and no spin–orbit coupling.", "search": "The learned potential PET-MAD-S 1.6 proposed the structures: it dropped the atom on up to ten spots of each face (or of one, where they're alike) and put it at 16 random places in the sheet, all within 3.4 Å of the defect's middle, and relaxed 14 ways through, of which 3 had their minima relaxed in DFT. The minima and tops given here were then relaxed in r²SCAN+rVV10, with every atom free and the cell fixed, the tops by a climbing elastic band. The atom was also dropped into the widest channel in r²SCAN+rVV10 itself. The path is the lowest over all those hops, which may be joined through copies by symmetry. Hops that looked far lower than the highest weren't climbed. No path was tried on which the atom stays behind in place of one of the sheet's, so a lower route may exist. The landings and the path were chosen on the coarser k-mesh. In choosing the deepest minimum, one more within 0.15 eV of the lowest was also compared on the finer one.", "lab_check": "The barriers are unchecked, as we found no measured one for a metal's passage through a known opening. Against related measurements, mostly on supported sheets or bulk crystals, r²SCAN+rVV10 missed two of our marks. Taking a top under the free atom's energy plus 0.3 eV as passable, it gave 4 of 5 reported outcomes (3 of them inferred with DFT's help), but not the only one that was blocked, Au at bilayer silica. For K on graphene it gave a binding 46% (0.46 eV) stronger, and a height just over 7% lower, than those on graphite, against marks of 25% and 7%. It met our marks on 6 bond lengths in graphene's holes (1.2% off on average; 4 are EXAFS fits of N-doped carbon powders) and on adatoms' sites and magnetism (5 of 6 right, but not Co's site).", "known_errors": "The search can miss a lower path or minimum. A second one, with other random starts and twice the effort, moved 5 of 58 random cases' barriers by over 0.1 eV: one down by 0.4 eV (53%), and four up by 8 to 14%. Another learned potential led DFT to a barrier over 0.1 eV lower in 2 of 27 (by 4 to 5%), and to such a deeper minimum in 1 of 28 (by 7% of its binding). Cells about twice as large moved 10 barriers by 0.05 eV on average (1.5% of their mean, but 45% of the smallest), and their binding energies by up to 7%, though the cases that depend most on the k-mesh weren't among them. In 4 cases VASP, on the same structures, differed by up to 0.02 eV in the barrier (at most 8%) and up to 0.13 eV in the binding energy (29% of that one).", "definitions": "A minimum counts if the guest has pulled none of the sheet's atoms from its place and lies within 4.2 Å of the defect's axis, or else only where no other was found. A landing is the lowest such one that an atom dropped from that side relaxed into, which can lie within the sheet, or at which the proposed paths stopped at over 2.0 Å from the middle on that side, if the way from there has the same top. A barrier is the path's top over that landing, so it leaves out the energy to get away again afterwards. The binding energy is the free atom's and the empty sheet's, less that of the deepest minimum that counts, which needn't lie on the path. A height is over the sheet's middle plane, as that lies about the atom. The solid metal is fcc Sr. An atom is out of its place if it has lost over half of its bonds or, except at a landing, if the guest has taken its site. Such exchanges weren't searched for, and can lie much deeper.", "doubts": ["Some of these results are doubtful; see the notes after them."], "empty_sheet": {"cell": "Sn16S30", "unstrained_lattice_constant_A": 3.655, "faces_are_alike": true, "widest_straight_channel_radius_to_the_nuclei_A": 2.09, "cell_moment_muB": {"r²SCAN+rVV10": 0.0, "HSE06+rVV10": 0.0, "rev-vdW-DF2": 0.0, "RPBE": 0.0}, "highest_filled_and_lowest_empty_level_from_the_upper_vacuum_eV": {"r²SCAN+rVV10": [-6.17, -5.03], "HSE06+rVV10": [-6.42, -4.85]}, "about": "This is the lowest form that was found from starts near the plain cut. One whose atoms have hopped to other sites could be lower.", "largest_move_as_the_opening_relaxed_A": 0.64}, "free_atom_moment_muB": {"r²SCAN+rVV10": 0.0, "HSE06+rVV10": 0.0, "rev-vdW-DF2": 0.0, "RPBE": 0.0}, "outcome": "A trap lies on the path, out of which the atom has to climb about 2.3 eV in r²SCAN+rVV10, more than the barrier from above.", "energies": {"barrier_from_above_eV": {"r²SCAN+rVV10": 2.07, "HSE06+rVV10": 2.26, "rev-vdW-DF2": 1.79, "RPBE": 1.73}, "binding_energy_eV": {"r²SCAN+rVV10": 4.78, "HSE06+rVV10": 4.57, "rev-vdW-DF2": 4.39, "RPBE": 3.83}, "top_over_the_free_atom_eV": {"r²SCAN+rVV10": -2.7, "HSE06+rVV10": -2.31, "rev-vdW-DF2": -2.6, "RPBE": -2.1}, "deepest_minimum_over_the_solid_metal_eV": {"r²SCAN+rVV10": -2.8}, "top_over_the_solid_metal_eV": {"r²SCAN+rVV10": -0.73}, "deepest_minimum_over_an_adatom_on_the_perfect_sheet_eV": {"r²SCAN+rVV10": -0.76, "HSE06+rVV10": -0.83, "rev-vdW-DF2": -0.72, "RPBE": -0.51}, "top_over_an_adatom_on_the_perfect_sheet_eV": {"r²SCAN+rVV10": 1.31, "HSE06+rVV10": 1.44, "rev-vdW-DF2": 1.06, "RPBE": 1.22}}, "agreement": {"barrier_from_above": "The 4 functionals span 0.53 eV (26% of r²SCAN+rVV10's value), and agree on the sign.", "binding_energy": "The 4 functionals span 0.95 eV (20% of r²SCAN+rVV10's value), and agree on the sign.", "top_over_the_free_atom": "The 4 functionals span 0.60 eV (22% of r²SCAN+rVV10's value), and agree on the sign."}, "landing_from_above": {"height_A": 3.39, "nearest_neighbours_A": {"S": [2.75, 2.77, 2.78]}, "guest_hirshfeld_moment_muB": 0.0, "guest_bader_charge_e": 1.56, "sheet_bonds_opened": ["S–Sn from 2.44 to 3.00 Å", "S–Sn from 2.51 to 3.30 Å"], "largest_move_of_a_sheet_atom_A": 0.98, "cell_moment_muB": {"r²SCAN+rVV10": 0.0, "HSE06+rVV10": 0.0, "rev-vdW-DF2": 0.0, "RPBE": 0.0}, "highest_filled_and_lowest_empty_level_from_the_upper_vacuum_eV": {"r²SCAN+rVV10": [-4.6, -3.61], "HSE06+rVV10": [-4.85, -3.44]}}, "top_of_the_path": {"height_A": -2.79, "nearest_neighbours_A": {"S": [2.74, 2.99], "Sn": [3.27]}, "guest_hirshfeld_moment_muB": 0.0, "guest_bader_charge_e": 1.56, "sheet_bonds_opened": ["S–Sn from 2.63 to 3.83 Å"], "largest_move_of_a_sheet_atom_A": 1.24, "cell_moment_muB": {"r²SCAN+rVV10": 0.0, "HSE06+rVV10": 0.0, "rev-vdW-DF2": 0.0, "RPBE": 0.0}, "highest_filled_and_lowest_empty_level_from_the_upper_vacuum_eV": {"r²SCAN+rVV10": [-5.47, -5.02], "HSE06+rVV10": [-5.54, -4.86]}, "energy_of_bending_the_sheet_alone_eV": 2.34}, "lower_minimum_with_an_atom_of_the_sheet_out_of_its_place": {"under_the_deepest_that_counts_eV": 0.5, "height_A": 0.58, "from_the_axis_A": 2.73, "nearest_neighbours_A": {"S": [2.81, 2.88, 2.96, 3.04, 3.19], "Sn": [3.35]}, "sheet_bonds_opened": ["S–Sn from 2.63 to 5.06 Å", "S–Sn from 2.54 to 5.23 Å"]}, "path": {"about": "From above to below, in r²SCAN+rVV10, without the finer mesh. Energies count from the landing from above, and the images' include the smearing's entropy.", "steps": [{"minimum_eV": 0.0, "height_A": 3.39, "nearest_neighbours_A": {"S": [2.75, 2.77, 2.78]}}, {"hop": "climbed", "top_eV": 0.83, "images_height_A": [3.39, 3.26, 2.97, 2.6, 2.42, 2.36, 2.31, 2.19], "images_eV": [0.0, 0.18, 0.69, 0.63, 0.62, 0.83, 0.25, 0.06], "images_cell_moment_muB": [0, 0, 0, 0, 0, 0, 0, 0], "its_dips_relaxed": [{"minimum_eV": 0.6, "height_A": 2.48, "nearest_neighbours_A": {"S": [2.73, 2.73], "Sn": [3.24, 3.25, 3.44]}}]}, {"minimum_eV": 0.06, "height_A": 2.19, "nearest_neighbours_A": {"S": [2.9, 2.92], "Sn": [3.28, 3.28]}}, {"hop": "climbed", "top_eV": 1.24, "images_height_A": [2.19, 2.5, 2.59, 2.74, 2.49, 2.05, 1.85, 1.18, 0.58], "images_eV": [0.06, 0.23, 0.35, 0.35, 1.2, 1.24, 0.29, -0.22, -0.5], "images_cell_moment_muB": [0, 0, 0, 0, 0, 0, 0, 0, 0]}, {"minimum_eV": -0.5, "height_A": 0.58, "nearest_neighbours_A": {"S": [2.81, 2.88, 2.96, 3.04, 3.19], "Sn": [3.35]}}, {"hop": "climbed", "top_eV": 1.76, "images_height_A": [0.58, 0.13, -0.83, -1.78, -2.72, -2.65, -2.79, -2.55, -2.19], "images_eV": [-0.5, 0.2, 0.58, 1.31, 1.66, 1.38, 1.76, 0.42, 0.06], "images_cell_moment_muB": [0, 0, 0, 0, 0, 0, 0, 0, 0], "its_dips_relaxed": [{"minimum_eV": 1.32, "height_A": -2.55, "nearest_neighbours_A": {"S": [2.74, 3.07, 3.15], "Sn": [3.26, 3.35]}}]}, {"minimum_eV": 0.06, "height_A": -2.19, "nearest_neighbours_A": {"S": [2.9, 2.92], "Sn": [3.28, 3.28]}}, {"hop": "a copy of another by symmetry", "top_eV": 0.83, "images_height_A": [-2.19, -2.31, -2.36, -2.42, -2.6, -2.97, -3.26, -3.39], "images_eV": [0.06, 0.25, 0.83, 0.62, 0.63, 0.69, 0.18, 0.0], "images_cell_moment_muB": [0, 0, 0, 0, 0, 0, 0, 0], "its_dips_relaxed": [{"minimum_eV": 0.6, "height_A": -2.48, "nearest_neighbours_A": {"S": [2.73, 2.73], "Sn": [3.24, 3.25, 3.44]}}]}, {"minimum_eV": 0.0, "height_A": -3.39, "nearest_neighbours_A": {"S": [2.75, 2.77, 2.78]}}], "crosses_this_far_from_the_axis_A": 2.7, "higher_paths_tops_eV": [1.95]}, "structures": {"about": "Cartesian positions in Å, from r²SCAN+rVV10, of the guest and of 24 of the sheet's atoms about its way.", "cell": [[14.62, 0.0, 0.0], [-7.31, 12.662, 0.0], [0.0, 0.0, 17.0]], "empty": ["Sn -0.93 1.43 -0.62", "S -0.83 3.43 1.08", "S -2.94 2.68 -1.66", "Sn 2.73 -4.71 0.12", "Sn 0.93 -1.43 0.62", "S 2.94 -2.68 1.66", "S 0.83 -3.43 -1.08", "Sn 2.96 1.70 -0.58", "S 4.48 0.63 1.28", "S 2.75 -0.53 -1.54", "Sn 0.91 4.70 -0.26", "S 2.71 3.53 1.17", "S 1.10 2.77 -1.89", "Sn 4.54 -1.55 -0.04", "S 4.50 -3.69 -1.45", "S -4.83 -2.78 1.72", "Sn -4.54 1.55 0.04", "S -2.75 0.53 1.54", "S -4.48 -0.63 -1.28", "Sn -0.91 -4.70 0.26", "S 0.95 -5.84 1.61", "Sn -2.96 -1.70 0.58", "S -1.10 -2.77 1.89", "S -2.71 -3.53 -1.17"], "landing_from_above": ["Sr -2.97 -1.54 3.30", "Sn -0.90 1.50 -0.19", "S -0.83 3.65 1.31", "S -2.84 2.65 -1.48", "Sn 2.72 -4.72 0.19", "Sn 0.85 -1.52 0.78", "S 2.98 -2.70 1.72", "S 0.80 -3.45 -0.99", "Sn 2.90 1.69 -0.54", "S 4.48 0.62 1.31", "S 2.64 -0.55 -1.44", "Sn 0.90 4.71 -0.21", "S 2.69 3.52 1.22", "S 1.01 2.72 -1.80", "Sn 4.51 -1.55 -0.01", "S 4.47 -3.68 -1.42", "S -4.54 -2.62 1.29", "Sn -4.57 1.59 0.08", "S -2.86 0.70 1.71", "S -4.63 -0.44 -1.51", "Sn -0.94 -4.77 0.29", "S 0.93 -5.89 1.64", "Sn -2.60 -1.51 -0.30", "S -0.94 -3.02 2.12", "S -2.66 -3.88 -1.42"], "top_of_the_path": ["Sr 0.23 -0.64 -2.41", "Sn -1.09 1.44 -0.26", "S -0.77 3.48 1.16", "S -2.95 2.60 -1.46", "Sn 2.79 -4.71 0.21", "Sn 0.96 -1.41 0.99", "S 2.98 -2.71 1.78", "S 0.84 -3.20 -0.98", "Sn 2.92 2.01 -1.79", "S 4.56 0.57 1.36", "S 2.86 -0.53 -1.64", "Sn 0.88 4.65 -0.48", "S 2.69 3.26 0.55", "S 0.42 2.59 -2.25", "Sn 4.61 -1.51 0.09", "S 4.48 -3.62 -1.36", "S -4.81 -2.87 1.74", "Sn -4.60 1.57 0.27", "S -2.77 0.52 1.78", "S -4.43 -0.62 -1.13", "Sn -0.93 -4.69 0.22", "S 0.96 -5.77 1.61", "Sn -2.97 -1.69 0.70", "S -1.09 -2.76 1.97", "S -2.69 -3.44 -1.17"]}, "notes_on_the_results": {"doubts": ["The finer k-mesh moved r²SCAN+rVV10's barrier from 1.75 to 2.07 eV, so it probably depends on the cell's size too."]}, "run_times": ["relaxation with r²SCAN+rVV10 in our DFT code (3 atoms): 7 s on 8 vCPUs (AMD EPYC).", "starting structures, relaxed by the learned potential PET-MAD-S 1.6 (46 atoms): 40 s on 4 vCPUs (AMD EPYC).", "r²SCAN+rVV10 relaxations in our DFT code, with searches for lower electronic states, 31 runs (46 to 47 atoms): 23 to 216 s each on 16 vCPUs (AMD EPYC, AMD EPYC 9755, Intel Xeon, Intel Xeon 6975P-C).", "a search for resting places and paths, by the learned potential PET-MAD-S 1.6 (47 atoms): 677 s on 8 vCPUs (Intel Xeon).", "r²SCAN+rVV10 climbing elastic band in our DFT code, with a search for lower electronic states at its top, 7 runs (47 atoms): 188 to 914 s each on 16 vCPUs (AMD EPYC, Intel Xeon).", "single points in our DFT code, with searches for lower electronic states, by r²SCAN+rVV10, rev-vdW-DF2, RPBE, 5 runs (1 to 47 atoms): 48 to 357 s each on 16 vCPUs (AMD EPYC, AMD EPYC 9755, Intel Xeon).", "HSE06+rVV10 single point in our DFT code, started from r²SCAN+rVV10's, with searches for lower electronic states, 2 runs (47 atoms): 17 s each on one H100.", "single points in our DFT code, with searches for lower electronic states, by r²SCAN+rVV10 (46 atoms): 97 s on 16 vCPUs (AMD EPYC).", "HSE06+rVV10 single point in our DFT code, started from r²SCAN+rVV10's, with searches for lower electronic states, 2 runs (1 to 46 atoms): 14 to 21 s each on one H200.", "r²SCAN+rVV10 relaxation of the solid metal in our DFT code (1 atoms): 120 s on 8 vCPUs (AMD EPYC)."]}